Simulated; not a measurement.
{"fragment": "CH2CH2OH", "formula": "C2H5O", "covered_by": "acac*, 4 in the cell, or 2.5 a nm²", "abbreviations": {"acac": "acetylacetonate, C5H7O2"}, "face": "Ru(0001)", "about": "Part of a network of reactions for the thermal atomic layer deposition of Ru on itself. The slab was cut from the crystal at rev-vdW-DF2's lattice (a = 2.711, c = 4.276 Å), and is 6.4 Å thick, with its lowest 50% of atoms held. In rev-vdW-DF2's tests of this slab with Cl, CO and an adatom, a finer k-mesh than the energies' moved an energy of adsorption by up to 0.01 eV (0.5%), a wider cell (where the site was the same) by 0.01 eV (0.6%), and more held layers by 0.07 eV (3.3%), where the percentages are of those energies' mean size.", "method": "Plane-wave PAW DFT in our DFT code. rev-vdW-DF2 made the structures and vibrations, from starts that learned potentials proposed, and r²SCAN+rVV10, optB88-vdW and RPBE are single points on those structures. optB88-vdW is close kin to rev-vdW-DF2, so their agreement shows little. RPBE has no dispersion, so it binds large fragments too weakly, to the slab and to each other. A star marks what is adsorbed. Energies are electronic, with no zero-point energy unless they say so. PET-MAD ran with D3 dispersion. The slab is Ru100, with its lowest 50 atoms held, in a cell of 1.59 nm² by 25 Å, with a dipole correction. Its k-mesh is 2×2 shifted for structures and 3×3 shifted for energies, which are extrapolated from a Gaussian smearing of 0.2 eV. Each energy had a search for lower electronic states. rev-vdW-DF2's also tested for a magnet, and the other methods have spin only where it found one. In a bond or a structure the slab's atoms are marked (s) and the layer's (l), and z is from the slab's highest atom under the layer alone. Atoms count as bonded within 1.22 times the sum of their covalent radii plus 0.1 Å, and hollows of different stacking aren't told apart. Wavenumbers are with the slab held still, so by the reduced mass the stretch of a bond to one of its atoms is too low, by up to about half where that atom is much the lighter. The layer is held still too, so the stretch of a heavy atom's bond to one of its light atoms can be several times too low. The layer's copies are spectators, and whatever the equation names is added to them. Every structure has that same count, which stay whole on the slab but are arranged anew, and its energy is taken against the layer alone, as its own search arranged it, which needn't be the lowest way. What is added can squeeze the spectators into the rest of a small cell, which can cost more than on a wide face at this coverage. Only a metal atom that is added, bare or in a complex, may bond to spectators, and not if one of its ligands is their like. Any other bond to one counts as another species, and so as another step. Whether such a layer would form, or last at a process's temperature, isn't tested here.", "the_layer_alone_in_rev-vdW-DF2": {"copies_by_their_bonds": {"C to 1 Ru (×2); O to 1 Ru (×2)": 2, "C to 1 Ru (×3); O to 1 Ru; O to 2 Ru": 1, "C to 1 Ru; H to 1 Ru (×2); O to 1 Ru (×2)": 1}}, "known_errors": ["Against 9 binding energies of H, O and small molecules on Ru, Rh and Ir, derived from measurements, the mean absolute error was 0.33 eV (29% of the mean size) in rev-vdW-DF2, 0.49 (43%) in r²SCAN+rVV10, 0.33 (29%) in optB88-vdW and 0.29 (25%) in RPBE. In rev-vdW-DF2, all of them were too strong. RPBE's error is mostly that of NH₃ and two alkanes, which it binds too weakly or not at all. In rev-vdW-DF2, 7 differences between them of over 0.2 eV (0.61 on average) were 25% off, and 100% had the right sign. So rev-vdW-DF2 missed our pass mark (0.2 eV and 25%, with differences under 50% off and 85% right in sign). Trends between faces are barely tested. No measured case had a halogen, a precursor or a large ligand, or was on Mo or a compound.", "That check is of clean faces. Among spectators only two values were checked, water's binding among O on Ru and CO's barrier to burning among O on Rh (with 0.44 of a layer, against the measured 0.5), and the mean absolute error was 0.18 eV (20% of the mean size) in rev-vdW-DF2, 0.33 (37%) in r²SCAN+rVV10, 0.18 (21%) in optB88-vdW and 0.27 (30%) in RPBE. These are too few for a pass.", "A lower arrangement may exist. A fragment that is no step's reactant has seldom had such a start.", "Of 161 random states and tops on covered faces, a search twice as long from another seed found one lower by over 0.1 eV for 29 (18%), by 1.12 eV at most, and only a higher one for 25. It found one for 1 of the 2 that had none.", "In 14 random cases with no spin in the narrower cells, VASP's r²SCAN+rVV10 gave the saddles' heights over their two ends within 0.008 eV of this program's on average (1.0% of their mean size), and 0.04 eV at worst."], "search": "The learned potential PET-MAD relaxed 73 starts, and then 32 changes to the lowest. Some were set aside, as a spectator broke up (12 starts); it broke up (4 starts); it bonded to a spectator (2 starts). Another learned potential relaxed the lowest again. DFT relaxed 4 of the proposed structures.", "reaction": "2 CH4(g) + H2O(g) → CH2CH2OH* + 2.5 H2(g)", "its_energy_eV": {"covered": {"rev-vdW-DF2": 1.68, "r²SCAN+rVV10": 1.8, "optB88-vdW": 1.42, "RPBE": 2.79, "range": "1.37 eV, 71% of their mean size (0.38 eV without RPBE)", "signs": "agree"}, "clean": {"rev-vdW-DF2": 1.19, "r²SCAN+rVV10": 1.17, "optB88-vdW": 1.22, "RPBE": 2.5}}, "rise_from_the_clean_face_eV": {"rev-vdW-DF2": 0.49, "r²SCAN+rVV10": 0.63, "optB88-vdW": 0.2, "RPBE": 0.29, "range": "0.43 eV, 107% of their mean size (0.43 eV without RPBE)", "signs": "agree"}, "in_rev-vdW-DF2": {"bonded": "C to 1 Ru; O to 1 Ru", "bonded_on_the_clean_face": "C to 2 Ru; H to 1 Ru; O to 1 Ru", "bonds_to_the_slab_Å": {"C1–Ru(s)": [2.15], "O7–Ru(s)": [2.18]}, "own_bonds_Å": {"C1–H2": 1.1, "C1–H3": 1.1, "C1–C4": 1.51, "C4–H5": 1.1, "C4–H6": 1.11, "C4–O7": 1.45, "O7–H8": 1.02}, "bader_charge_e": -0.27, "bader_charges_e": {"C1": -0.19, "H2": -0.0, "H3": -0.04, "C4": 0.45, "H5": 0.01, "H6": -0.01, "O7": -1.09, "H8": 0.6}, "work_function_eV": {"the_layer_alone": 3.63, "with_it": 3.44}, "wavenumbers_cm-1": "108 160 205 243 335 401 467 611 860 886 924 1000 1036 1124 1225 1327 1349 1385 1413 2829 2860 2914 2932 2976", "to_the_nearest_spectators_Å": ["H8–O(l) 1.65", "H2–H(l) 2.10", "O7–H(l) 2.33"], "structure_Å": "C1 0.00 0.00 2.04; H2 -0.85 -0.58 2.43; H3 -0.20 1.06 2.29; C4 1.27 -0.48 2.71; H5 1.30 -1.58 2.71; H6 1.35 -0.13 3.76; O7 2.49 -0.07 2.05; H8 2.74 0.90 2.20; Ru(s) -0.06 -0.28 -0.09; Ru(s) 2.61 -0.31 -0.11; O(l) 3.59 2.30 1.97; H(l) -1.68 -1.81 3.92; H(l) 4.75 0.16 2.58"}, "notes": ["Some of the clean face's values are from a cell of another width."], "run_times": ["a search for a fragment's layers with the learned potential PET-MAD (226 atoms): 8,138 s on 16 vCPUs (AMD EPYC).", "anneals by molecular dynamics, and relaxations with a learned potential, and not DFT (156 atoms): 108 s on one shared H100.", "relaxations with a learned potential, and not DFT, 2 runs (156 to 164 atoms): 3 to 4 s each on one shared H100.", "rev-vdW-DF2 relaxation of a slab in our DFT code, 8 runs (156 to 164 atoms): 301 to 1,219 s each on 16 vCPUs (AMD EPYC).", "a run of our DFT code that needed more memory (156 atoms): 382 s on 16 vCPUs (AMD EPYC).", "rev-vdW-DF2 single point on a slab in our DFT code, with a search for lower electronic states (156 atoms): 546 s on 32 vCPUs (AMD EPYC).", "a search for a fragment's poses with the learned potential PET-MAD (108 atoms): 520 s on 16 vCPUs (Intel Xeon).", "a search for a fragment's poses among spectators with the learned potential PET-MAD (164 atoms): 1,006 s on 16 vCPUs (AMD EPYC).", "rev-vdW-DF2 single point on a slab in our DFT code, with a search for lower electronic states, 3 runs (156 to 164 atoms): 96 to 3,412 s each on 16 vCPUs (AMD EPYC, Intel Xeon).", "r²SCAN+rVV10 single point on a slab in our DFT code, with a search for lower electronic states, 2 runs (156 to 164 atoms): 575 to 601 s each on 16 vCPUs (AMD EPYC, Intel Xeon).", "optB88-vdW single point on a slab in our DFT code, with a search for lower electronic states, 2 runs (156 to 164 atoms): 174 to 184 s each on 16 vCPUs (AMD EPYC).", "RPBE single point on a slab in our DFT code, with a search for lower electronic states, 2 runs (156 to 164 atoms): 112 to 143 s each on 16 vCPUs (AMD EPYC).", "rev-vdW-DF2 force constants of an adsorbate by finite differences in our DFT code, 2 runs (164 atoms): 994 to 1,108 s each on 16 vCPUs (AMD EPYC)."]}